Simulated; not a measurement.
{"formula": "Cs2Sc2US6", "space_group": "C2/m", "property": "magnetic ground state among collinear orders", "method": {"name": "r²SCAN+rVV10", "program": "dft", "known_error": "On compounds of Ce, Yb and the actinides in our tests, it told rightly whether a magnet has a net moment or is an antiferromagnet in 29 of 41, and gave moments to 30 of 43 that have no magnetic order. Its competing phases and elements may have used any of our builds. Put on one zero, their energies agreed within 0.13 meV per atom in nine of ten, but about one magnetic run in fifty ended in another state."}, "notes": ["The moments are spins alone, and a site's is that within a sphere whose radius is about 0.4 of its atom's shortest bond.", "The values with spin–orbit coupling rest on a further run, with no atom moved and the spins started along c. All the others leave it out. A small change in an actinide's spin doesn't show that the coupling matters little.", "A partly filled 5f shell has several states in r²SCAN, and a calculation can end in one that is up to 0.1 eV per atom above the lowest, with another gap and another ranking of the magnetic orders.", "The moments on uranium are the spins alone, without the orbital moment, which opposes the spin and is usually as large or larger. The real moments on uranium, and their order, may be quite different, or they may vanish.", "r²SCAN puts the filled 5f levels of uranium too high and the empty ones too low, so the real gap may be much wider than r²SCAN's."], "caution": "Some of these results are doubtful; see the notes after them.", "structure": {"cell": {"a": 6.666, "b": 11.654, "c": 8.438, "beta": 105.36}, "sites": [["Cs", "4g", 0, 0.1659, 0], ["Sc", "4h", 0, 0.3328, 0.5], ["U", "2c", 0, 0, 0.5], ["S", "4i", 0.2866, 0, 0.3257], ["S", "8j", 0.2295, 0.1723, 0.6737]], "relaxed_in": "r²SCAN+rVV10", "starting_structure": "a calculated one from the Alexandria database"}, "values": {"magnetic_order": "ferromagnetic", "kind_of_order_is_decided_in_this_method": false, "net_moment_μB_per_formula_unit": 2.0, "magnetisation_T": 0.074, "site_moments_μB": {"U": 1.89}, "with_spin_orbit": {"sizes_of_spin_moments_μB": {"U": 1.75}, "net_spin_moment_μB_per_formula_unit": 1.89}, "without_it_on_the_same_k_points": {"sizes_of_spin_moments_μB": {"U": 1.89}, "net_spin_moment_μB_per_formula_unit": 2.0}, "list_of_orders_from_another_structure_or_filling": [{"order": "spins opposed in all of the U–U pairs at 6.66 Å, half at 6.69 Å and none at 8.45 Å", "energy_meV_per_magnetic_atom": -61}, {"order": "spins opposed in all of the U–U pairs at 6.66 Å, half at 6.69 Å and all at 8.45 Å", "energy_meV_per_magnetic_atom": -61}, {"order": "parallel spins", "energy_meV_per_magnetic_atom": 0}, {"order": "spins opposed in none of the U–U pairs at 6.66 Å, none at 6.69 Å and all at 8.45 Å", "energy_meV_per_magnetic_atom": 0.0}]}, "ground_state": {"method": "r²SCAN+rVV10", "program": "dft", "energy_above_hull_meV_per_atom": 0}, "notes_on_the_results": {"notes": ["By their coarse meshes of k-points, the list's energies can be several meV off.", "The magnetic order is undecided, since the lowest states are too close to rank with confidence. One of them has opposed spins and no net moment, and the values are for another.", "This is the lowest state found from seven collinear starts. The list's distances and energies, per U, are from rougher runs with fewer k-points, on the structure to which parallel spins first relaxed. With the two compared states relaxed and with the full k-points, the best other state lies 0.3 meV per U higher. The list leaves out further states, from +0.2 up.", "Parallel spins gain 67 meV per U by a distortion that changes the crystal's symmetry, to which an opposed order led, and the comparison allows for that. Much of that gain may come from another filling of the f orbitals, and not from the atoms' moves.", "A distortion to a lower symmetry strains the crystal by up to 0.4% and shifts atoms by up to 0.01 Å, which is averaged out in the structure that is given.", "The list is from before parallel spins gained 67 meV per U, so its differences hold much of that gain, and aren't couplings of the spins."]}}